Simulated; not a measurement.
{"formula": "LaRhIr", "space_group": "Imma", "property": "Bader charges", "method": {"name": "r²SCAN, with Bader's analysis of the density", "program": "our DFT code", "known_error": "In our tests on over 100 crystals, our DFT code's and VASP's mean charges of an element differed by 0.01 e in the median, and by about 0.3 e at most, in perchlorates, where our DFT code's match a calculation with all the electrons."}, "notes": ["A Bader charge is not an oxidation state: in a salt it's usually smaller, and in an alloy it also counts how the atoms share the space.", "Our own script averages the atoms' charges, and gives any maximum of the density on a bond between two like atoms of a non-metal or metalloid to those atoms.", "Electrons between the atoms, as in an electride, count as an atom's unless the density has a maximum there.", "The values leave out spin–orbit coupling."], "structure": {"cell": {"a": 5.406, "b": 5.431, "c": 7.706}, "sites": [["La", "4e", 0, 0.25, 0.6241], ["Rh", "4a", 0, 0, 0], ["Ir", "4c", 0.25, 0.25, 0.25]], "relaxed_in": "r²SCAN", "starting_structure": "a calculated one from the Open Quantum Materials Database"}, "values": {"mean_charges_e": {"La": 1.43, "Rh": -0.56, "Ir": -0.87}, "mean_basin_volumes_Å3": {"La": 19.0, "Rh": 17.6, "Ir": 19.9}}, "ground_state": {"method": "r²SCAN", "program": "our DFT code", "energy_above_hull_meV_per_atom": 0, "magnetic_order": "none"}, "run_times": {"this_property": ["Our DFT code, r²SCAN single point with Bader charges (6 atoms, 9×9×9 k-mesh): 21 s on 4 vCPUs (AMD EPYC)."]}}